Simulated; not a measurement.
{"formula": "La3MgN", "space_group": "Pm-3m", "property": "optical response and colour of a metal", "method": {"name": "r²SCAN+rVV10", "program": "dft", "known_error": "In our tests on 21 metals, its reflectance near 633 nm missed the measured one by 4 percentage points in the median, but by 19 to 28 in copper, TiN and AuAl₂, and in an earlier test by 38 in VN."}, "notes": ["The spectrum is that of independent particles, without local fields or spin–orbit coupling. The free electrons' damping isn't calculated, but taken as 0.1 eV. The transitions between bands are smeared by 0.1 eV, and their lifetimes, which would smooth peaks and dips, are left out.", "A reflectance is a flat surface's at normal incidence, and the colour is that of its mirror reflection in daylight. They and ε are means over polarisations. The film is free-standing and has that mean ε, and the sunlight is AM1.5G. The sphere is far smaller than the wavelength, and a value for a range is a mean over photon energy.", "r²SCAN+rVV10 misplaces the f levels of La, so the transitions from or to them are unreliable.", "The lowest plasmon is taken as the first energy at which ε₁ rises through zero with an ε₂ under 2, or under 5 if that zero is sharp. The strongest peak of energy loss can lie far higher. Over 8 eV ε₁ often grazes zero, so the plasmon can be many eV wide, and another zero could have counted. Its energy hasn't been tested against measurement."], "values": {"unscreened_plasma_energy_of_free_electrons_eV": 4.2, "lowest_plasmon_eV": 10.94, "interband_onset_eV": null, "reflectance_percent": {"450 nm": 55, "550 nm": 56, "633 nm": 59, "650 nm": 59}, "permittivity_at_633_nm": {"ε1": -6.0, "ε2": 18}, "interband_ε2": {"0.5 eV": 38, "0.75 eV": 17, "1 eV": 8.9, "1.25 eV": 15, "1.5 eV": 20, "2 eV": 16, "3 eV": 6.1, "5 eV": 5.2}, "plasmonic_quality_−ε1/ε2_at_633_nm": 0.34, "colour_CIELAB": {"L*": 80, "a*": -1, "b*": 3, "C*": 3}, "sunlight_absorbed_by_an_opaque_piece_percent": 43, "daylight_through_a_10_nm_film_percent": 30, "absorption_of_a_small_sphere_in_water_um2_per_um3": {"400 to 700 nm": 28, "700 to 1350 nm": 7.4}, "mean_interband_ε2_from_800_to_2500_nm": 18}, "structure": {"cell": {"a": 5.162}, "sites": [["La", "3c", 0, 0.5, 0.5], ["Mg", "1a", 0, 0, 0], ["N", "1b", 0.5, 0.5, 0.5]], "relaxed_in": "r²SCAN+rVV10", "starting_structure": "a calculated one from the Alexandria database"}, "ground_state": {"method": "r²SCAN+rVV10", "program": "dft", "energy_above_hull_meV_per_atom": 0, "magnetic_order": "none"}, "notes_on_the_results": {"notes": ["The mean ε₁ first rises through zero at 1.10 eV, but with an ε₂ of 11 that is too damped to count as a plasmon. The lowest zero that is sharp, or has little loss, is the plasmon at 10.94 eV.", "Up to 8 eV, the mean ε₂ of the transitions between bands has local peaks of 23 at 1.7 eV, 6.8 at 4.8 eV and 4.4 at 5.8 eV. It is already over 1 at 0.3 eV, the lowest energy that is looked at, so no onset is given. A clear window, in which it stays under 1 just above the plasmon, is looked for only where the plasmon lies under 5 eV.", "Between 0.5 and 5 eV, a small sphere of it in water absorbs with its most prominent peak at 3.40 eV, where its cross-section for each volume is 63 μm² per μm³ and ε is −1.3 + 4.7i. By 5 eV that cross-section has risen further, to 93. The sphere's plasmon needs ε₁ near −3.5 and a small ε₂."]}, "run_times": {"this_property": ["r²SCAN+rVV10 single point with independent-particle optics (5 atoms, 500 k-points, 75 empty bands): 2.8 min on 4 vCPUs (AMD EPYC)."]}}